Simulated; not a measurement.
{"formula": "CsNpO4", "space_group": "P4/mmm", "property": "band gap", "method": {"name": "HSE06, without phonons or spin–orbit coupling, but for the values that name the coupling", "program": "dft", "known_error": "In our three tests on gaps that end in an empty f level, HSE06 without spin–orbit coupling lay 0 to 1.1 eV above the measured optical gap."}, "notes": ["The change that spin–orbit coupling makes to the gap is from HSE06 made self-consistent with it."], "structure": {"cell": {"a": 4.209, "c": 6.45}, "sites": [["Cs", "1a", 0, 0, 0], ["Np", "1d", 0.5, 0.5, 0.5], ["O", "2e", 0, 0.5, 0.5], ["O", "2h", 0.5, 0.5, 0.217]], "relaxed_in": "r²SCAN", "starting_structure": "a calculated one from the Alexandria database"}, "values": {"band_gap_eV": 2.47, "gap_type": "indirect", "valence_top_at": "Γ", "conduction_bottom_at": "A", "least_direct_gap_eV": 2.57, "least_direct_gap_at": "A", "band_gap_with_spin_orbit_eV": 1.67, "least_direct_gap_with_spin_orbit_eV": 2.17}, "ground_state": {"method": "r²SCAN", "program": "dft", "energy_above_hull_meV_per_atom": 26, "band_gap_eV": 1.01, "band_gap_with_spin_orbit_eV": 0.45, "magnetic_order": "none"}, "notes_on_the_results": {"notes": ["The remaining notes are on the crystal's structure and ground state.", "The crystal lies 26 meV per atom above another structure of this formula, one built by analogy with a form of BaNpO₄, in space group P2_1/c."]}, "run_times": {"this_property": ["HSE06 single point with band energies (6 atoms, 245 k-points, bands at 5 k-points): 58 s on 16 vCPUs (AMD EPYC).", "HSE06 single point (6 atoms, 32 k-points): 10 s on 16 vCPUs (Intel Xeon).", "HSE06+SOC single point (6 atoms, 32 k-points): 54 s on 16 vCPUs (Intel Xeon).", "Together these used 33 vCPU-minutes."]}}